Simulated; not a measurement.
{"formula": "CsU2O4F5", "space_group": "Cmcm", "property": "refractive index and optical absorption", "method": {"name": "r²SCAN with spin–orbit coupling, by independent particles, with the shift that would give HSE06's gap without the coupling, and without excitons, local fields or phonons", "program": "dft", "known_error": "In our tests it missed 15 measured gaps of compounds of Tl, Pb or Bi by 0.4 eV on average, mostly too low, and eight refractive indices were 4% too high."}, "notes": ["Each transition is smeared by 0.1 eV, which limits how well an onset is placed.", "The onsets share the error of HSE06's gap.", "The remaining notes are on the crystal's structure and ground state.", "Where empty 5f levels set the gap, that in r²SCAN can be far narrower than a hybrid functional's, and we haven't tested it against measurement.", "With spin–orbit coupling a gap in r²SCAN is usually too narrow, so it needn't be nearer the real one than the gap without."], "caution": "Some of these results are doubtful; see the notes after them.", "structure": {"cell": {"a": 12.151, "b": 12.198, "c": 12.395}, "sites": [["Cs", "8e", 0.2272, 0, 0], ["U", "8f", 0, 0.2786, 0.0707], ["U", "8g", 0.1788, 0.7235, 0.25], ["O", "8f", 0, 0.135, 0.0423], ["O", "8f", 0, 0.4214, 0.0965], ["O", "8g", 0.1337, 0.8617, 0.25], ["O", "8g", 0.228, 0.5859, 0.25], ["F", "4c", 0, 0.2361, 0.25], ["F", "4c", 0, 0.6672, 0.25], ["F", "16h", 0.1187, 0.3033, 0.5726], ["F", "16h", 0.1812, 0.2722, 0.133]], "relaxed_in": "r²SCAN", "starting_structure": "a measured one from the Crystallography Open Database"}, "values": {"refractive_index_at_long_wavelengths": 1.6, "electronic_permittivity": 2.56, "refractive_index_at_589_nm": 1.62, "refractive_index_at_589_nm_by_polarisation": {"along a": 1.56, "along b": 1.73, "along c": 1.55}, "birefringence_at_long_wavelengths": 0.177, "birefringence_at_589_nm": 0.179, "abbe_number": 53, "onset_of_direct_absorption_at_1_per_μm_eV": 4.8, "onset_above_band_gap_eV": 0.43, "onset_of_direct_absorption_at_10_per_μm_eV": 6.19, "direct_absorption_at_589_nm_per_μm": 0, "efficiency_of_an_ideal_solar_cell_0.5_μm_thick_by_direct_absorption_percent": 0.0}, "ground_state": {"method": "r²SCAN", "program": "dft", "energy_above_hull_meV_per_atom": 0, "magnetic_order": "none"}, "notes_on_the_results": {"notes": ["Every transition is moved up by 2.18 eV, which without the coupling would make the least direct gap 4.98 eV, as in HSE06. The coupling narrows r²SCAN's least direct gap by 0.61 eV, to 2.19 eV, which the shift makes 4.37 eV. It narrows r²SCAN's band gap by 0.61 eV, and the same change turns the 4.98 eV in HSE06 into 4.37 eV.", "Direct absorption that is under 1 per μm, but can still matter in a thick piece, begins at the least direct gap of 4.37 eV.", "Some polarisation reaches 1 per μm at 4.73 eV, and at 6.06 eV all of them do, a spread of 1.33 eV. By axis, it is first reached at 4.73 eV along a, 6.06 eV along b and 4.75 eV along c.", "Up to 11 eV, the mean ε₂, smoothed by 0.1 eV, has peaks of 0.84 at 7.6 eV, 2.5 at 9.0 eV and 1.0 at 10.7 eV.", "Without the coupling, by the same functional and shift, absorption would reach 1 per μm at 5.20 eV, which is 0.22 eV above its band gap of 4.98 eV; the index at 589 nm would be 1.62; the Abbe number would be 53.7; a film's efficiency would be 0.0%.", "With an empty 5f shell, the real absorption can begin far under HSE06's gap. UO₃'s begins about 1 eV under it (Wei et al., Chem. Sci. 16, 6744, 2025), and uranyl salts absorb from 2.5 eV (Skrodzki et al., Sci. Rep. 8, 11629, 2018), though our HSE06 gives UO₂F₂ a gap of 5.0 eV. r²SCAN misplaces the f levels of uranium, so the transitions from or to them are unreliable.", "A uranyl group also absorbs light from about 2.5 eV (Skrodzki et al., 2018, Sci. Rep. 8, 11629), by an excitation within the group, which a band gap leaves out.", "The remaining notes are on the crystal's structure and ground state.", "The ground state's band edges weren't searched for again with spin–orbit coupling, so its gap with that may be too wide."]}, "run_times": {"this_property": ["r²SCAN single point (48 atoms, 16 k-points): 27 s on 4 vCPUs (Intel Xeon).", "HSE06 single point with band energies (48 atoms, 8 k-points, bands at 3 k-points): 4.0 min on 32 vCPUs (AMD EPYC).", "r²SCAN+SOC single point with band energies (48 atoms, 16 k-points, with a search for the band edges over many further k-points): 92 s on 16 vCPUs (AMD EPYC).", "r²SCAN+SOC single point with independent-particle optics (48 atoms, 32 k-points, 256-point k-mesh for the optics, 548 empty bands): 3.3 h on 32 vCPUs (Intel Xeon).", "r²SCAN single point with independent-particle optics, 2 runs (48 atoms, 32 k-points, 466 bands): 2.5 min (k·p interpolation between the k-points) and 2.8 min (256-point k-mesh for the optics) on 16 vCPUs (AMD EPYC).", "Together these used 109 vCPU-hours."]}}